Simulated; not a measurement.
{"formula": "ScTaPd14", "space_group": "P4/mmm", "property": "electric field gradients and quadrupole couplings", "method": {"name": "r²SCAN", "program": "our DFT code", "known_error": "In our tests on 74 crystals, 83 quadrupole couplings of various elements lay typically 10% from the measured ones, and within 25% four times in five, though small ones can be far off."}, "notes": ["The gradients are for atoms at rest. Vzz is the tensor's principal value of largest size. A coupling is the size of eQVzz/h, for the isotope's tabulated quadrupole moment Q (Stone, IAEA, INDC(NDS)-0833, 2021). A site's number counts its element's sites in the structure's order.", "Spin–orbit coupling is left out, which can move the gradients at and beside Ta. In our tests it moved some heavy elements' by next to nothing, and Bi's in Bi₂Se₃ by over half."], "caution": "Some of these results are doubtful; see the notes after them.", "values": {"sites": {"Sc": {"Vzz_1e21_V_per_m2": -0.4, "asymmetry": 0.0, "Vzz_axis": "along c", "isotope": "45Sc", "quadrupole_coupling_size_MHz": 2.13, "highest_NQR_line_MHz": 0.455}, "Ta": {"Vzz_1e21_V_per_m2": -6.12, "asymmetry": 0.0, "isotope": "181Ta", "quadrupole_coupling_size_MHz": 469, "highest_NQR_line_MHz": 101}, "Pd1": {"Vzz_1e21_V_per_m2": -3.59, "asymmetry": 0.0, "isotope": "105Pd", "quadrupole_coupling_size_MHz": 57.3, "highest_NQR_line_MHz": 17.2}, "Pd2": {"Vzz_1e21_V_per_m2": -4.66, "asymmetry": 0.0, "isotope": "105Pd", "quadrupole_coupling_size_MHz": 74.4, "highest_NQR_line_MHz": 22.3}, "Pd3": {"Vzz_1e21_V_per_m2": 1.01, "asymmetry": 0.29, "isotope": "105Pd", "quadrupole_coupling_size_MHz": 16.2, "highest_NQR_line_MHz": 4.77}, "Pd4": {"Vzz_1e21_V_per_m2": -8.57, "asymmetry": 0.13, "isotope": "105Pd", "quadrupole_coupling_size_MHz": 137, "highest_NQR_line_MHz": 40.9}, "Pd5": {"Vzz_1e21_V_per_m2": -4.89, "asymmetry": 0.84, "isotope": "105Pd", "quadrupole_coupling_size_MHz": 78.0, "highest_NQR_line_MHz": 21.2}}}, "structure": {"cell": {"a": 5.571, "c": 7.838}, "sites": [["Sc", "1a", 0, 0, 0], ["Ta", "1c", 0.5, 0.5, 0], ["Pd", "1b", 0, 0, 0.5], ["Pd", "1d", 0.5, 0.5, 0.5], ["Pd", "2e", 0, 0.5, 0.5], ["Pd", "2f", 0, 0.5, 0], ["Pd", "8r", 0.2529, 0.2529, 0.2453]], "relaxed_in": "r²SCAN", "starting_structure": "a calculated one from the Alexandria database"}, "ground_state": {"method": "r²SCAN", "program": "our DFT code", "energy_above_hull_meV_per_atom": 35, "magnetic_order": "none"}, "notes_on_the_results": {"notes": ["The gradient at Pd1, Pd2, Pd3, Pd4 and Pd5 is what is left of large parts that cancel. In our repeats of gradients over 0.3 × 10²¹ V/m² that passed our other checks, our DFT code's and VASP's sizes differed by over a quarter at 3 of 36 sites of Pd and 12 of 55 of Pt.", "At Ta, Pd1, Pd2, Pd3, Pd4 and Pd5, a coarser mesh of k-points may change the gradient by up to a quarter, or by 0.04 × 10²¹ V/m² where it is small.", "Where the asymmetry is near 1, Vzz's sign and axis say little."]}, "run_times": {"this_property": ["Our DFT code, r²SCAN single point with electric field gradients (16 atoms, 768 k-points): 26 s on 16 vCPUs (Intel Xeon).", "Our DFT code, r²SCAN single point with electric field gradients (16 atoms, 392 k-points): 66 s on 4 vCPUs (Intel Xeon).", "Together these used 11 vCPU-minutes."]}}